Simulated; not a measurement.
{"formula": "NaGdTe2", "space_group": "R-3m", "property": "altermagnetism and spin splitting", "method": {"name": "r²SCAN+rVV10", "program": "dft", "known_error": "Its classing of a given order agreed with a second analysis for all 137 antiferromagnets in our tests, so it is as sure as the calculated order and structure."}, "notes": ["These values belong to the calculated collinear order, which may well not be the real one, and another order would have others.", "The values leave out spin–orbit coupling.", "The remaining notes are on the crystal's structure and ground state.", "The gap in r²SCAN+rVV10 is typically 20 to 30% too narrow, by our tests.", "With spin–orbit coupling a gap in r²SCAN+rVV10 is usually too narrow, so it needn't be nearer the real one than the gap without.", "r²SCAN+rVV10 can choose the wrong magnetic order, or give one to a crystal that really has none."], "structure": {"cell": {"a": 4.438, "c": 22.241}, "sites": [["Na", "3a", 0, 0, 0], ["Gd", "3b", 0, 0, 0.5], ["Te", "6c", 0, 0, 0.2459]], "relaxed_in": "r²SCAN+rVV10", "starting_structure": "a calculated one from the Alexandria database"}, "values": {"is_altermagnet": false, "largest_spin_moment_within_a_sphere_μB": 7.03}, "ground_state": {"method": "r²SCAN+rVV10", "program": "dft", "energy_above_hull_meV_per_atom": 0, "magnetic_order": "antiferromagnetic"}, "notes_on_the_results": {"notes": ["In the calculated order, spins are opposed in 2/3 of the Gd–Gd pairs at 4.44 Å. The real crystal's pattern can be another.", "It isn't an altermagnet, since a translation takes one spin's atoms to the other's, which makes the two spins' bands the same at every k-point. None of the orders that were searched is one."]}}